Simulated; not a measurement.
{"formula": "Ba4Bi3CuO12", "space_group": "Im-3m", "property": "phonon spectrum", "method": {"name": "harmonic phonons by finite displacements in r²SCAN", "program": "Our DFT code for the forces and phonopy 4.13 for the dynamical matrices, with our own scripts for the force constants, their interpolation and the sums", "known_error": "In our tests of r²SCAN, 11 of 136 crystals with a measured structure had an imaginary mode, and in 7 crystals whose lowest mode was at 20i to 73i cm⁻¹, VASP's lay within 9 cm⁻¹ of it. Those tests had phonopy's usual interpolation, and not this one, which hasn't been tested against measurement. It's least sure for the softest sound waves, which it can make too stiff or too soft, above all in layers, chains or molecules."}, "notes": ["The force constants are from frozen waves at 3 distinct wavevectors, on a superlattice that is at least 14 Å across. The softest waves were calculated again with more k-points.", "The electrons are smeared by 0.15 eV, which weakens any anomaly that comes from the Fermi surface.", "The zone's boundary is listed only where a wave doubles the cell.", "The k-points can move a metal's low modes far: in our tests a denser mesh raised one by half in one metal, and made a large imaginary one real in another.", "The spectrum is that of this magnetic state, and weak moments that the real metal lacks could hide an instability.", "A negative frequency is an imaginary one.", "The vibrations are calculated without spin–orbit coupling, which can shift them with such heavy atoms.", "The remaining notes are on the crystal's structure and ground state.", "r²SCAN binds monovalent Cu in oxides too weakly against divalent Cu and the metal, by about 0.1 eV for each Cu atom in our test against measurement. So it makes Cu₂O unstable against CuO and Cu, though the real one is stable.", "Without a U, r²SCAN can turn an insulating oxide or halide with moments into a metal.", "r²SCAN can give a metal moments that are too large, or that the real one lacks, and can choose the wrong order."], "caution": "Some of these results are doubtful; see the notes after them.", "values": {"has_imaginary_modes": true, "most_imaginary_frequency_cm-1": -68, "most_imaginary_at": "H", "highest_frequency_cm-1": 576, "optical_frequencies_at_gamma_cm-1": [36, 36, 36, 42, 59, 59, 59, 85, 85, 91, 91, 91, 102, 102, 102, 120, 120, 120, 133, 133, 133, 172, 172, 172, 178, 178, 178, 204, 204, 204, 204, 204, 204, 242, 242, 242, 243, 243, 243, 271, 271, 271, 311, 311, 347, 347, 347, 453, 453, 453, 459, 563, 563, 563, 570, 570, 576], "frequencies_at_zone_boundary_cm-1": {"H": [-68, -68, -68, 53, 53, 53, 87, 87, 87, 88, 88, 88, 98, 98, 98, 99, 99, 99, 101, 131, 131, 139, 139, 139, 186, 186, 186, 194, 194, 194, 203, 203, 203, 219, 219, 219, 221, 221, 221, 226, 226, 226, 299, 299, 299, 339, 339, 343, 343, 343, 462, 462, 462, 477, 563, 563, 563, 568, 568, 569], "N": [9, 51, 51, 57, 68, 71, 77, 77, 86, 88, 92, 93, 94, 97, 101, 103, 109, 111, 111, 113, 116, 129, 135, 135, 145, 153, 160, 163, 168, 178, 191, 196, 206, 212, 219, 221, 227, 228, 235, 244, 261, 274, 274, 282, 322, 325, 329, 335, 335, 404, 414, 427, 459, 487, 555, 561, 562, 563, 563, 568]}, "dispersion_cm-1": {"(ζ, 0, 0)": {"ζ = 0": [0, 0, 0, 36, 36, 36, 42, 59, 59, 59, 85, 85, 91, 91, 91, 102, 102, 102, 120, 120, 120, 133, 133, 133, 172, 172, 172, 178, 178, 178, 204, 204, 204, 204, 204, 204, 242, 242, 242, 243, 243, 243, 271, 271, 271, 311, 311, 347, 347, 347, 453, 453, 453, 459, 563, 563, 563, 570, 570, 576], "ζ = 1/2*": [-30, 47, 50, 50, 63, 63, 72, 78, 78, 79, 85, 92, 94, 94, 100, 101, 101, 113, 113, 121, 121, 125, 127, 147, 152, 152, 160, 188, 188, 194, 196, 200, 200, 214, 214, 222, 222, 227, 234, 244, 254, 254, 284, 286, 286, 318, 323, 347, 347, 370, 420, 460, 460, 480, 561, 562, 562, 563, 567, 569], "ζ = 1": [-68, -68, -68, 53, 53, 53, 87, 87, 87, 88, 88, 88, 98, 98, 98, 99, 99, 99, 101, 131, 131, 139, 139, 139, 186, 186, 186, 194, 194, 194, 203, 203, 203, 219, 219, 219, 221, 221, 221, 226, 226, 226, 299, 299, 299, 339, 339, 343, 343, 343, 462, 462, 462, 477, 563, 563, 563, 568, 568, 569]}, "(ζ, ζ, 0)": {"ζ = 0": [0, 0, 0, 36, 36, 36, 42, 59, 59, 59, 85, 85, 91, 91, 91, 102, 102, 102, 120, 120, 120, 133, 133, 133, 172, 172, 172, 178, 178, 178, 204, 204, 204, 204, 204, 204, 242, 242, 242, 243, 243, 243, 271, 271, 271, 311, 311, 347, 347, 347, 453, 453, 453, 459, 563, 563, 563, 570, 570, 576], "ζ = 1/4*": [30, 39, 45, 52, 54, 55, 62, 63, 68, 74, 85, 87, 92, 93, 95, 102, 108, 111, 117, 118, 125, 129, 132, 138, 153, 157, 161, 174, 185, 188, 188, 203, 206, 209, 210, 217, 225, 239, 246, 248, 256, 263, 266, 271, 276, 324, 339, 342, 347, 353, 427, 446, 457, 479, 559, 561, 563, 567, 568, 570], "ζ = 1/2": [9, 51, 51, 57, 68, 71, 77, 77, 86, 88, 92, 93, 94, 97, 101, 103, 109, 111, 111, 113, 116, 129, 135, 135, 145, 153, 160, 163, 168, 178, 191, 196, 206, 212, 219, 221, 227, 228, 235, 244, 261, 274, 274, 282, 322, 325, 329, 335, 335, 404, 414, 427, 459, 487, 555, 561, 562, 563, 563, 568]}, "(ζ, ζ, ζ)": {"ζ = 0": [0, 0, 0, 36, 36, 36, 42, 59, 59, 59, 85, 85, 91, 91, 91, 102, 102, 102, 120, 120, 120, 133, 133, 133, 172, 172, 172, 178, 178, 178, 204, 204, 204, 204, 204, 204, 242, 242, 242, 243, 243, 243, 271, 271, 271, 311, 311, 347, 347, 347, 453, 453, 453, 459, 563, 563, 563, 570, 570, 576], "ζ = 1/2*": [-24, -24, 59, 59, 59, 61, 85, 85, 85, 95, 95, 95, 102, 102, 106, 106, 106, 114, 118, 118, 118, 133, 138, 138, 138, 155, 155, 155, 172, 172, 172, 182, 182, 214, 214, 214, 254, 254, 254, 257, 257, 268, 268, 268, 323, 331, 331, 331, 398, 398, 418, 418, 418, 494, 557, 557, 557, 563, 563, 563], "ζ = 1": [-68, -68, -68, 53, 53, 53, 87, 87, 87, 88, 88, 88, 98, 98, 98, 99, 99, 99, 101, 131, 131, 139, 139, 139, 186, 186, 186, 194, 194, 194, 203, 203, 203, 219, 219, 219, 221, 221, 221, 226, 226, 226, 299, 299, 299, 339, 339, 343, 343, 343, 462, 462, 462, 477, 563, 563, 563, 568, 568, 569]}}, "density_of_states": {"bin_width_cm-1": 40, "percent_of_modes": [2, 11, 19, 11, 9, 12, 8, 3, 7, 1, 2, 3, 1, 2, 8], "percent_imaginary": 0.7}, "mean_frequency_cm-1": null, "zero_point_energy_meV_per_atom": null, "vibrational_entropy_J_per_K_mol_atoms": null, "isochoric_heat_capacity_J_per_K_mol_atoms": null}, "structure": {"cell": {"a": 8.485}, "sites": [["Ba", "8c", 0.25, 0.25, 0.25], ["Bi", "6b", 0, 0.5, 0.5], ["Cu", "2a", 0, 0, 0], ["O", "12d", 0.25, 0, 0.5], ["O", "12e", 0.2517, 0, 0]], "relaxed_in": "r²SCAN", "starting_structure": "a calculated one from the Alexandria database"}, "ground_state": {"method": "r²SCAN", "program": "our DFT code", "energy_above_hull_meV_per_atom": 18, "magnetic_order": "ferromagnetic"}, "notes_on_the_results": {"notes": ["For the interpolation, each force constant is shared among its pair's periodic images, with weights that fall as the seventh power of their distance, and the shares are then adjusted to meet Born and Huang's conditions of rotational invariance and zero stress. That leaves the modes at the superlattice's own wavevectors as they were calculated.", "There are imaginary modes at 1 of the 3 wavevectors that were calculated. The lowest calculated mode is 68i cm⁻¹ at H. It has 100% of its kinetic energy on O. O moves furthest. So in r²SCAN the crystal would distort at 0 K, but that functional can invent such a mode in a magnetic metal. In our test it gave a stable ferromagnet (hcp Co) a mode of about 250i cm⁻¹ in two codes, where PBEsol has a real one at 266 cm⁻¹.", "The sums over the modes don't count as values, since they need every mode to be real. With every imaginary mode, which is 0.7% of all, taken as a real one of the same size, the sums over the zone give a mean frequency of 227 cm⁻¹, a zero-point energy of 42.2 meV per atom, and at 298 K an entropy of 30.7 and a heat capacity of 21.9 J/(K·mol of atoms). The lowest gap in the spectrum runs from 404 to 414 cm⁻¹.", "It's calculated as a metal, without LO–TO splitting, so if the real crystal has a gap, the top of each band of modes may be too low.", "The forces are those of its calculated ferromagnetic order at 0 K.", "The dispersion's lines are in the reciprocal axes of the conventional cell, and run from Γ up to the wave that doubles the primitive cell. A point with * is interpolated, which is least sure for the lowest branches, and can make a real mode imaginary, or an imaginary one real."]}, "run_times": {"this_property": ["Our DFT code, r²SCAN single point, 34 runs (spin-polarised): from 13 s (20 atoms, 8×8×8 k-mesh) to 11 min (40 atoms, 256 k-points) on 16 vCPUs (AMD EPYC), summing to 2.6 h.", "phonopy, phonon spectrum and thermal properties from given force constants (20 atoms): 2 s on 4 vCPUs (AMD EPYC).", "phonopy, phonon spectrum and thermal properties from given force constants (20 atoms): 3 s on 1 vCPU (Intel Xeon).", "phonopy, phonon density of states from given force constants (20 atoms): 1 s on 1 vCPU (Intel Xeon).", "phonopy, phonon dispersion from given force constants (20 atoms): 1 s on 1 vCPU (Intel Xeon).", "Together these used 42 vCPU-hours."]}}